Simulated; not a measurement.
{"formula": "Rb2Sr2US6", "space_group": "C2/m", "property": "orbital make-up of the electronic states", "method": {"name": "r²SCAN+rVV10, with Löwdin's projections of the states", "program": "our DFT code", "known_error": "In our tests on 61 crystals, our DFT code and VASP agreed within 0.05 eV on a centre and 1 point on a share nine times in ten, but another choice of orbitals often changes a share by 10 to 60% of itself, and typically moves a centre by 0.1 eV, or by 0.3 for an early metal's d and 0.7 for a metal's p."}, "notes": ["Our DFT code projects the states on free atoms' orbitals, made orthogonal by Löwdin's method, and our own script averages over energy, so counts and shares are approximate.", "A shell's centre is the mean energy of the middle 80% of its filled states, over all its element's atoms, and its marks are the means around their 10% and 90% points. Its count includes its share of the bonds, so a formally empty shell has one too.", "Energies are from the valence-band top, and states are counted down to −12 eV, or −17 for Rb 4p, U 6d and S 3p. A shell may have gaps between its marks, so its centre is a mean and needn't be a level. Weight in a distant band can pull a mark far out, and the centre too.", "In reality the 5f states of U are much changed by spin–orbit coupling and by correlation, which are left out, so their figures are only a rough guide.", "The shares of the highest filled and the lowest empty state are means over any states that are degenerate with them. Those within 0.3 eV can differ, since a flatter band nearby can outweigh that state.", "The rest of the states lies in shells that aren't named, such as most elements' outer s, or in no orbital, as between the atoms. Most metals' empty p shells aren't projected on, so their neighbours' counts and shares take in part of that weight.", "The empty d shell of Sr is projected on for the shares, and not for the counts.", "The d shells of Sr and U are wide enough to take in part of the neighbours' states, so their weight in the filled states can be too high.", "These states are calculated without spin–orbit coupling, which would split Rb 4p.", "The remaining notes are on the crystal's structure and ground state.", "The gap in r²SCAN+rVV10 is typically 20 to 30% too narrow, by our tests.", "With spin–orbit coupling a gap in r²SCAN+rVV10 is usually too narrow, so it needn't be nearer the real one than the gap without."], "structure": {"cell": {"a": 7.329, "b": 12.372, "c": 8.024, "beta": 108.38}, "sites": [["Rb", "4g", 0, 0.1773, 0], ["Sr", "4h", 0, 0.3358, 0.5], ["U", "2c", 0, 0, 0.5], ["S", "4i", 0.2194, 0, 0.3061], ["S", "8j", 0.2127, 0.1474, 0.6931]], "relaxed_in": "r²SCAN+rVV10", "starting_structure": "a calculated one from the Alexandria database"}, "values": {"filled_shells": {"Rb 4p": {"electrons_per_atom": 6.0, "centre_eV": -10.02, "lower_mark_eV": -10.6, "upper_mark_eV": -9.8}, "U 6d": {"electrons_per_atom": 2.9, "centre_eV": null, "lower_mark_eV": null, "upper_mark_eV": -1.8}, "U 5f": {"electrons_per_atom": 2.7, "centre_eV": -0.93, "lower_mark_eV": -1.5, "upper_mark_eV": -0.7}, "S 3p": {"electrons_per_atom": 4.9, "centre_eV": -1.28, "lower_mark_eV": -2.3, "upper_mark_eV": -0.4}}, "shares_within_0.3_eV_of_the_valence_band_top_percent": {"S 3p": 94, "Sr 4d": 3, "U 5f": 1, "the rest": 2}, "shares_within_0.3_eV_of_the_conduction_band_bottom_percent": {"U 5f": 99, "Sr 4d": 1}, "shares_of_the_highest_filled_state_percent": {"S 3p": 97, "Sr 4d": 1, "the rest": 2}, "shares_of_the_lowest_empty_state_percent": {"U 5f": 99, "Sr 4d": 1}}, "ground_state": {"method": "r²SCAN+rVV10", "program": "our DFT code", "energy_above_hull_meV_per_atom": 51, "magnetic_order": "none"}, "notes_on_the_results": {"notes": ["Part of U 6d lies far down, among the s bands, which pull its lower mark down to −11.3 eV, and can pull its centre too, which comes out at −3.97 eV, so neither is given as a value.", "The highest energy at which Rb 4p holds most of the states is −9.60 eV, and the next band begins 6.85 eV above that."]}, "run_times": {"this_property": ["Our DFT code, r²SCAN+rVV10 single point with density of states, 2 runs (11 atoms, 4×4×4 k-mesh, 648-point k-mesh for the density of states): 23 to 50 s each on 16 vCPUs.", "Of these, the runs added for the analysis of the shells (methods run: r²SCAN+rVV10) used 13 vCPU-minutes.", "Of these, the runs added for the analysis of the band edges (methods run: r²SCAN+rVV10) used 6.1 vCPU-minutes.", "A calculation may also rest on runs that weren't added for it."]}}